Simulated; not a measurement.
{"formula": "ZnSc2S4", "space_group": "Fd-3m", "property": "relaxed structure and ground state", "method": {"name": "optB86b-vdW", "program": "VASP 6.6.1", "in_general": "The crystal is relaxed with density functional theory in VASP, a plane-wave PAW code, using optB86b-vdW, a nonlocal van der Waals functional, with spin. DFT starts from a learned potential's guess (PET-MAD or PET-OMat) where that lies near the starting structure, and from the starting structure too where the guess goes far. A few collinear magnetic orders are tried wherever a moment survives, and the relaxation keeps the starting symmetry unless such an order lowers it. All this is at 0 K, for perfectly ordered crystals, without zero-point energy, spin–orbit coupling or a Hubbard U. VASP gives the energies, forces and stresses, and our own optimiser moves the atoms and the cell, with the stress corrected for the finite cutoff."}, "structure": {"origin_choice": 2, "cell": {"a": 10.463}, "sites": [["Zn", "8a", 0.125, 0.125, 0.125], ["Sc", "16d", 0.5, 0.5, 0.5], ["S", "32e", 0.2547, 0.2547, 0.2547]], "relaxed_in": "optB86b-vdW", "starting_structure": "a calculated one from the Materials Project", "before_relaxation": {"space_group": "Fd-3m", "origin_choice": 2, "cell": {"a": 10.5}, "sites": [["Zn", "8a", 0.125, 0.125, 0.125], ["Sc", "16d", 0.5, 0.5, 0.5], ["S", "32e", 0.2544, 0.2544, 0.2544]]}}, "values": {"volume_Å3_per_atom": 20.46, "density_g_per_cm3": 3.29, "formation_energy_eV_per_atom": -1.698, "band_gap_eV": 0.51, "least_direct_gap_eV": 0.51, "magnetic_order": "none"}, "notes_on_the_results": {"notes": ["Relaxed ZnSc₂S₄: space group Fd-3m, 14 atoms in the primitive cell, 20.46 Å³ per atom, 3.29 g/cm³", "Neighbours: Zn has 4 S at 2.35 Å [ZnS₄ tetrahedron]. Sc has 6 S at 2.57 Å [ScS₆ octahedron]. S has 1 Zn at 2.35 Å and 3 Sc at 2.57 Å. The shortest Sc–Sc distance is 3.70 Å.", "Formation energy: −1.698 eV per atom, from hcp Zn (space group P6_3/mmc), hcp Sc (space group P6_3/mmc) and orthorhombic S₈ (space group Fddd).", "Magnetism: no moments survive from a start with parallel spins.", "Band gap (optB86b-vdW): 0.51 eV, direct, at Γ."]}, "run_times": {"this_calculation": ["VASP, optB86b-vdW single point, 2 runs (14 atoms): 48 s (16 k-points, spin-polarised, light settings) and 64 s (4×4×4 k-mesh) on 16 vCPUs.", "The learned potential PET-OMat, finite-difference Hessian to precondition DFT's relaxation (14 atoms): 11 s on 4 vCPUs (AMD EPYC).", "VASP, optB86b-vdW relaxation (14 atoms, 4×4×4 k-mesh, 3 steps): 2.5 min on 16 vCPUs (Intel Xeon).", "VASP, optB86b-vdW single point with band energies (14 atoms, 4×4×4 k-mesh, bands at 34 k-points): 3.1 min on 16 vCPUs (Intel Xeon).", "Together these used 2.0 vCPU-hours."]}}